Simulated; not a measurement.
{"property": "XPS core-level shifts at a defect", "host": "zinc-blende AlAs", "formula": "AlAs", "space_group": "F-43m", "defect": "Be on a site of Al next to a vacancy of As", "symbol": "Be_Al–v_As(0)", "charge": 0, "series": ["Core-level shifts of Be in zinc-blende AlAs", "Core-level shifts of the host's atoms around a guest on a site of Al next to a vacancy of As in zinc-blende AlAs"], "method": "Every value is calculated by DFT, and not measured, in the plane-wave PAW program VASP 6.6.1. The cell has 216 sites, on a lattice from r²SCAN in our DFT code, with one mean-value k-point, a cutoff of 320 eV and the PAW files Al_GW, As_GW and Be_GW. The start is the lowest state of this charge in an earlier search of many sites, shapes and spins, in r²SCAN and HSE06. Its relaxation is in the meta-GGA r²SCAN, as a closed shell. That state's bonds, charges and core levels are used to choose at most three atoms, within 5.5 Å of the defect. On that structure, r²SCAN, the screened hybrid HSE06 and the GGA PBEsol give each one's binding energy as the difference of two total energies (ΔSCF), without and with a whole core hole. Its electron leaves the cell, the valence electrons relax, and the atoms and the other core electrons are held. The hole has no spin, and there is no spin–orbit coupling. Such an energy holds a constant of the PAW file, so only its shift is given, from a reference in the same supercell. Our own code aligns each cell with the perfect one by its far atoms' core levels, and takes out the potential of a charged defect's images, as Kumagai and Oba's point charges (Phys. Rev. B 89, 195205) in the crystal's calculated static permittivity. Bader charges are from critic2, with the smooth valence density summed in the whole density's basins, so they can differ from all-electron ones. The warm-ups start from neutral atoms' density, which in a charged cell draws a harmless warning from VASP's mixer (BRMIX).", "definitions": "A positive shift is to a higher binding energy. It's that between two peaks of one sample, with one Fermi level, in the limit of few defects. A defect that moves the Fermi level also moves all the peaks together, which isn't counted. A charged defect's own potential is counted, with no screening by free carriers or by a nearby defect of the other sign. The initial-state part is from the Kohn–Sham core level in the ground state, and the screening part is the rest, which is negative where the electrons screen the hole better than at the reference. The final state is the one that an SCF with a closed shell reached, and there are no satellites, widths or intensities. Few atoms lie beside a dilute defect, so a shift doesn't show that its peak could be seen. A small v is a vacancy.", "lab_check": "This method missed its lab check, whose mark was a mean miss of 25%. On 36 shifts of a host's atom with one or two known bonds changed, r²SCAN's mean miss was 0.63 eV, or 56% of the measured shifts' mean size (59% in HSE06 and 52% in PBEsol). Of the 34 that were measured at 0.3 eV or more, it gave 33 the right sign and 1 almost no shift, but it gave the smaller shift of Si–H in silicon the wrong sign. All are lines of O, C, Si, Ge or As, so no metal's line was checked, and none was measured at a lone defect in a bulk crystal. They are of the same bond at a surface, at an interface or in a film, where its strain, screening and charge differ. Our shift was too large in 13 of the 14 where our defect was charged (mostly O–H), and too small in 15 of the 22 where it was neutral. On 6 shifts between two forms of a guest, mostly in heavily doped or implanted samples, r²SCAN's mean miss was 2.55 eV (89%), with every sign right. Most of that miss is from two shifts in SiO₂ between forms of opposite charge, which it made about 2.5 times too large.", "known_error": "In our tests in r²SCAN, a cell about twice as large moved 35 shifts at 16 charged defects by a mean 0.02 eV (1.5% of their mean size) and at most 0.08, and 12 shifts at 6 neutral ones by a mean 0.04 eV (6%) and at most 0.15, at a deep defect in silicon. A cutoff of 600 eV with harder PAW files for the light elements moved 20 shifts by a mean 0.01 eV (0.7%). Like atoms' core levels in the perfect cells differ by up to 0.04 eV, and mostly by under 0.01, so a shift of under 0.1 eV means little. Searching 61 defects again, with three times the random moves, found a lower state at 7 of their 183 stable charges (4%).", "notes": ["Any electrons in the empty site are counted in its neighbours' Bader charges, and can be shared out unevenly among like atoms, so only their sum is reliable.", "With one k-point, atoms that should be alike beside a deep defect in silicon can differ in their places and shifts, and the most shifted of them is the one given. This host has shown the same error.", "For Be 1s, r²SCAN's initial-state shifts are rough, and so are its screening parts. The whole shifts aren't affected.", "This PAW file for As freezes the shallow 3d shell that holds the hole, which can put its shifts off, above all beside O or F. ", "In our tests on a few gas molecules, the frozen core of this PAW file for Al put two Al 2p shifts a mean 0.15 eV (12%) off all-electron ΔSCF's in PySCF."], "lines": [{"line": "Be 1s", "atom": "Be1", "which": "the defect's own Be", "neighbours_in_r²SCAN": "3 As at 2.21 to 2.22 Å", "Bader_charge_in_r²SCAN_e": 1.54, "against": "the line of Be_Al(-1) in the same crystal", "note": "With the hole in the reference the far atoms feel only part of the charge that they do of a hole in the perfect crystal (73% in r²SCAN). So some charge may have fallen towards that hole, or another final state may lie close by, and this shift is less sure.", "shift_eV": {"r²SCAN": 0.82, "HSE06": 0.85, "PBEsol": 0.77}, "agreement_between_methods": "The three methods agree on the sign. They span 0.08 eV, or 10% of their mean size.", "alignment_and_images_included_in_r²SCAN_eV": 0.18, "reference_sites_in_r²SCAN": [{"neighbours": "4 As at 2.31 Å", "Bader_charge_e": 1.53}]}, {"line": "As 3d", "atom": "As7", "which": "the As whose bonds the defect changes most, or one of several such, which is on or near a site of its own, 2.2 Å from the nearest part of the defect", "neighbours_in_r²SCAN": "1 Be at 2.22 Å and 3 Al at 2.45 to 2.46 Å", "Bader_charge_in_r²SCAN_e": -2.05, "against": "the line of As in the perfect crystal", "shift_eV": {"r²SCAN": -0.13, "HSE06": -0.13, "PBEsol": -0.12}, "agreement_between_methods": "The three methods agree on the sign. They span 0.01 eV, or 8% of their mean size.", "parts_in_r²SCAN_eV": {"initial_state": -0.16, "screening": 0.03}, "alignment_and_images_included_in_r²SCAN_eV": -0.06, "reference_sites_in_r²SCAN": [{"neighbours": "4 Al at 2.46 Å", "Bader_charge_e": -1.99}]}, {"line": "Al 2p", "atom": "Al2", "which": "the Al whose bonds the defect changes most, or one of several such, which is on or near a site of its own, 2.2 Å from the nearest part of the defect", "neighbours_in_r²SCAN": "3 As at 2.46 to 2.50 Å", "Bader_charge_in_r²SCAN_e": 1.47, "against": "the line of Al in the perfect crystal", "shift_eV": {"r²SCAN": 0.12, "HSE06": 0.2, "PBEsol": 0.15}, "agreement_between_methods": "The three methods agree on the sign. They span 0.08 eV, or 51% of their mean size.", "parts_in_r²SCAN_eV": {"initial_state": 0.48, "screening": -0.36}, "alignment_and_images_included_in_r²SCAN_eV": -0.06, "reference_sites_in_r²SCAN": [{"neighbours": "4 As at 2.46 Å", "Bader_charge_e": 1.99}]}], "structure_in_r²SCAN": {"shape": "One Be lies 0.56 Å from a 4-fold site of Al, with 3 As at 2.21 to 2.22 Å. A 4-fold site of As is empty, 3.01 Å from the Be.", "largest_force_eV_per_Å": 0.03, "triplet_above_the_closed_shell_at_this_structure_and_k_point_eV": 1.66, "nearest_and_most_shifted_atoms": {"columns": "atom, x, y and z (Å from the defect's middle), Bader charge (e), and initial-state shift (eV; Al 2p, As 3d and Be 1s) from its own site in the perfect crystal, or for one of the defect's own atoms from its reference", "rows": ["Be1 0.870 -0.870 0.870 +1.54 +0.62", "Al2 -2.190 2.190 0.315 +1.47 +0.48", "Al3 -2.191 -0.316 -2.190 +1.47 +0.48", "Al4 0.318 2.192 -2.191 +1.48 +0.48", "As5 1.915 -1.915 -0.780 -2.05 -0.16", "As6 -0.780 -1.915 1.915 -2.05 -0.16", "As7 1.915 0.780 1.915 -2.05 -0.16", "Al8 3.383 -3.382 0.549 +1.99 -0.06", "Al9 0.549 -3.382 3.382 +1.99 -0.06", "Al10 3.383 -0.549 3.383 +1.99 -0.06", "As11 -0.867 3.618 1.883 -1.96 +0.09", "As12 -0.867 -1.883 -3.617 -1.96 +0.09", "As13 -3.618 0.867 1.884 -1.96 +0.09", "As14 -3.618 -1.884 -0.867 -1.96 +0.09", "As15 1.884 0.867 -3.618 -1.96 +0.10", "As16 1.884 3.619 -0.867 -1.96 +0.10"]}, "references": {"Be_Al(-1)": "One Be lies on a 4-fold site of Al, with 4 As at 2.31 Å."}, "primitive_cell_Å": ["2.8394 -2.8394 0.0000", "-2.8394 0.0000 -2.8393", "2.8394 2.8394 0.0000"], "supercell_matrix": [[-3, -6, -3], [-3, 0, 3], [-3, 0, -3]], "nearest_image_Å": 17}, "run_times": ["r²SCAN relaxation in VASP, with core levels and a triplet's single point, 2 runs (215 to 216 atoms): 787 to 1,502 s each on 16 vCPUs (AMD EPYC).", "r²SCAN relaxation of the perfect cell in VASP, with core levels (216 atoms): 472 s on 16 vCPUs (AMD EPYC).", "r²SCAN single point in VASP, and its Bader charges in critic2, 3 runs (215 to 216 atoms): 259 to 357 s each on 16 vCPUs (AMD EPYC).", "r²SCAN single points without a core hole and with each, in VASP, from a semilocal warm-up, 4 runs (215 to 216 atoms): 641 to 872 s each on 16 vCPUs (AMD EPYC).", "HSE06 single point without a core hole, in VASP, from a semilocal warm-up, 3 runs (215 to 216 atoms): 947 to 1,708 s each on 16 vCPUs (AMD EPYC).", "HSE06 single point with a core hole, in VASP, from a semilocal warm-up, 6 runs (215 to 216 atoms): 1,347 to 1,891 s each on 16 vCPUs (AMD EPYC).", "PBEsol single points without a core hole and with each, in VASP, from a semilocal warm-up, 4 runs (215 to 216 atoms): 235 to 646 s each on 16 vCPUs (AMD EPYC).", "PBEsol single point without a core hole, in VASP, from a semilocal warm-up (216 atoms): 310 s on 16 vCPUs (AMD EPYC)."]}